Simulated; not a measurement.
{"formula": "HfZrO4", "space_group": "P-1", "property": "a dopant's or impurity's charge states, levels and formation energy", "of": {"defect": "P on Hf's site"}, "series": ["Guests on Hf's site in HfZrO4 (P-1)", "P on Hf's site in different crystals"], "results": {"r²SCAN": {"method": {"name": "r²SCAN supercell at one k-point, searched from several starting structures in PBEsol, corrected for its size, and set against HSE06's band edges, with the energies of the states that are stable or nearly so from a larger supercell of 144 atoms", "program": "VASP 6.6.1 for the supercells and the alignment of the band edges, and our DFT code for the host's permittivities, gap in HSE06 and competing phases, with our own scripts for the search, the relaxations and the size correction", "known_error": "As it's run here, 16 levels of single donors were 0.12 eV from measured ones on average, or 39% of their mean depth. It gave no value for 4 more, which may be the harder ones. The tests of the method as it's run here weren't blind: the calculation, and our rules for which values count, were refined after results on those cases had been seen, though nothing was fitted to them. With earlier builds and no larger supercell, a blind test missed our pass mark on 20 donors, whose depths were 0.15 eV from measured ones on average (75% of the mean depth). Formation energies were checked only for 8 interstitial 3d metals in Si, and were 0.43 eV (16%) from measured ones on average, and mostly too low.", "formation_energies": "They are VASP's, all lowered by 0.21 eV, which is our DFT code's difference from it on single points at a charge of +1, each with its own elements. That is because VASP's PAW files here are lighter."}, "values": {"host_band_gap_in_HSE06_eV": 5.38, "transition_levels": [{"charges": "+1/-1", "above_valence_band_eV": 3.16, "below_conduction_band_eV": 2.21}], "formation_energy_with_fermi_level_at_valence_band_top_eV": {"+1": -0.39, "0": 3.19, "-1": 5.94}, "formation_energy_with_fermi_level_in_mid_gap_eV": 2.3, "growth_for_these_energies": {"favours_the_defect": "most", "chemical_potentials_from_elements_at_0_K_eV": {"P": 0.0, "Hf": -4.33}, "in_equilibrium_with": ["elemental P", "solid Hf₂O(PO₄)₂ from the Materials Project", "solid HfO₂ from the Materials Project"]}}, "bader_charges": {"method": "Bader's partition of r²SCAN's density in our DFT code, on VASP's structures and spins, in units of e. They are usually much smaller than formal charges.", "by_the_cell's_charge": {"+1": {"guest": 3.85, "atom_that_it_replaces": 2.73, "nearest_neighbours": [{"element": "O", "count": 4, "mean_charge": -1.53, "in_the_perfect_crystal": -1.34}]}, "−1": {"guest": 2.33, "atom_that_it_replaces": 2.73, "nearest_neighbours": [{"element": "O", "count": 3, "mean_charge": -1.48, "in_the_perfect_crystal": -1.33}]}}}, "second_code": {"method": "Our DFT code repeated the stable states in r²SCAN as single points on VASP's structures and spins, with its own PAW files and its own energies of the elements. It then searched each for a lower electronic state, with the spin free and the atoms held. The structures, the band edges, any change in a larger supercell and any hydrogen-like estimate are taken from the first calculation, so those aren't checked.", "levels_above_valence_band": {"(+1/−1)": {"VASP_eV": 3.16, "dft_eV": 3.19, "difference_as_percent_of_the_gap": 0.4}}, "formation_energy_from_the_elements_in_mid_gap": {"VASP_eV": 6.84, "dft_eV": 6.63, "difference_as_percent": -3.0}, "search_by_charge": {"+1": "It found no state more than 0.05 eV lower.", "−1": "It found no state more than 0.05 eV lower."}}}, "HSE06": {"method": {"name": "HSE06 supercell at one k-point, with the atoms relaxed from where r²SCAN left them after a search in PBEsol, and corrected for its size, with r²SCAN's changes of energy in a larger supercell of 144 atoms", "program": "Our DFT code, after the semilocal runs in VASP 6.6.1, with our own scripts for the search, the relaxations and the size correction", "known_error": "As it's run here, 19 levels of single donors were 0.10 eV from measured ones on average, or 32% of their mean depth. It gave no value for 1 more, which may be the harder ones. The tests of the method as it's run here weren't blind: the calculation, and our rules for which values count, were refined after results on those cases had been seen, though nothing was fitted to them. With an earlier build of VASP, no larger supercell and the atoms held, a blind test missed our pass mark on 20 donors, whose depths were 0.13 eV from measured ones on average (59% of the mean depth)."}, "values": {"host_band_gap_eV": 5.45, "transition_levels": [{"charges": "+1/-1", "above_valence_band_eV": 3.28, "below_conduction_band_eV": 2.17}]}}, "DD-RSH-CAM": {"method": {"name": "DD-RSH-CAM supercell at one k-point, with the atoms relaxed from where r²SCAN left them after a search in PBEsol, and corrected for its size, with r²SCAN's changes of energy in a larger supercell of 144 atoms", "program": "Our DFT code, after the semilocal runs in VASP 6.6.1, with our own scripts for the search, the relaxations and the size correction", "known_error": "As it's run here, 20 levels of single donors were 0.15 eV from measured ones on average, or 50% of their mean depth, and mostly too deep. The tests of the method as it's run here weren't blind: the calculation, and our rules for which values count, were refined after results on those cases had been seen, though nothing was fitted to them. With an earlier build of VASP, no larger supercell and the atoms held, a blind test missed our pass mark on 17 donors, whose depths were 0.19 eV from measured ones on average (79% of the mean depth)."}, "values": {"host_band_gap_eV": 6.53, "transition_levels": [{"charges": "+1/-1", "above_valence_band_eV": 4.05, "below_conduction_band_eV": 2.48}]}}}, "formation_energy_from_the_elements_in_mid_gap": {"about": "The guest comes from its element at 0 K, and any atom that it replaces returns to its own, so no compound limits their chemical potentials. The Fermi level is in the middle of HSE06's gap, and each method has its own lowest charge there. The elements have r²SCAN's structures and magnetic orders in each method, but for weak moments and moves worth under 0.05 eV, and any change that r²SCAN found in a larger supercell is added in each. Unless it's noted otherwise, the r²SCAN and rev-vdW-DF2 values are VASP's, shifted by our DFT code's difference from it on single points in r²SCAN. The HSE06 value comes from the same code and supercells as its levels, with no dispersion forces. The rev-vdW-DF2 value comes from single points in VASP on r²SCAN's structures and spins, at each charge within 0.5 eV of the lowest in r²SCAN. HSE06's and rev-vdW-DF2's formation energies haven't been checked against measurements. HSE06's value rests on elemental Hf, and a hybrid is poorly suited to a metal with partly filled d bands. The shift of VASP's values is 0.21 eV downwards.", "r²SCAN": {"program": "VASP, shifted towards our DFT code", "charge": 1, "energy_eV": 6.63}, "HSE06": {"program": "our DFT code", "charge": 1, "energy_eV": 6.28, "by_charge_with_fermi_level_at_valence_band_top_eV": {"+1": 3.56, "−1": 10.11}}, "rev-vdW-DF2": {"program": "VASP, shifted towards our DFT code", "charge": 1, "energy_eV": 6.65}, "agreement": {"on_the_sign": "they agree", "spread_eV": 0.37, "spread_as_percent_of_the_mean_size": 6}}, "explaining_quantities": {"about": "These are for the first supercell, and the charges that came out stable, except those whose energy is only an estimate. Each functional relaxes from the last one's structure, and stops once it's predicted to gain under 8 meV more (16 in r²SCAN, after its first step), so distances may be a few hundredths of an Å off its own minimum, or still the last one's. One k-point can split bonds that should be equal, by as much as 6% for a soft centre in a narrow gap, and so a splitting of that size doesn't show a real distortion. A guest's move off its site may be false too. Orbitals are Kohn–Sham ones at the supercell's one k-point, which misses the band edges, and count from that functional's own valence-band top with no correction for the cell's charge, so they aren't transition levels. The nearest atoms needn't all be bonded.", "host_band_edges_on_r²SCAN's_structure_with_the_mean_potentials_aligned": {"r²SCAN": {"valence_band_top_eV": 0.0, "conduction_band_bottom_eV": 4.29}, "HSE06": {"valence_band_top_eV": -0.7, "conduction_band_bottom_eV": 4.68}}, "host_static_permittivity_in_r²SCAN_principal_values": [15.5, 19.6, 21.4], "r²SCAN": {"moments_and_shares": "within VASP's atomic spheres", "nearest_atoms_of_the_replaced_atom_Å": {"O": [2.04, 2.05, 2.13, 2.14, 2.15, 2.23, 2.25]}, "by_charge": {"+1": {"nearest_atoms_Å": {"O": [1.53, 1.56, 1.56, 1.61, 2.94, 2.98], "Hf": [2.99]}, "guest_off_its_site_Å": 0.67, "largest_move_of_a_host_atom_Å": 0.9, "the_cell's_moment_μB": 0, "highest_filled_orbital": {"eV": -0.03, "percent_on_the_guest": 0}, "lowest_empty_orbital": {"eV": 4.47, "percent_on_the_guest": 1}}, "-1": {"nearest_atoms_Å": {"O": [1.64, 1.66, 1.7, 2.73, 2.79, 2.79, 2.85]}, "guest_off_its_site_Å": 0.59, "largest_move_of_a_host_atom_Å": 0.29, "the_cell's_moment_μB": 0, "highest_filled_orbital": {"eV": 1.45, "percent_on_the_guest": 38}, "lowest_empty_orbital": {"eV": 4.5, "percent_on_the_guest": 0}}}}, "HSE06": {"moments_and_shares": "Hirshfeld's and Voronoi's, in our DFT code", "nearest_atoms_of_the_replaced_atom_Å": {"O": [2.05, 2.06, 2.14, 2.14, 2.16, 2.24, 2.25]}, "by_charge": {"+1": {"nearest_atoms_Å": {"O": [1.52, 1.54, 1.55, 1.59, 2.97, 3.0], "Hf": [2.97]}, "guest_off_its_site_Å": 0.68, "largest_move_of_a_host_atom_Å": 0.93, "the_cell's_moment_μB": 0, "highest_filled_orbital": {"eV": -0.04, "percent_on_the_guest": 0}, "lowest_empty_orbital": {"eV": 5.66, "percent_on_the_guest": 1}}, "-1": {"nearest_atoms_Å": {"O": [1.63, 1.65, 1.68, 2.75, 2.82, 2.82, 2.85]}, "guest_off_its_site_Å": 0.6, "largest_move_of_a_host_atom_Å": 0.3, "the_cell's_moment_μB": 0, "highest_filled_orbital": {"eV": 1.71, "percent_on_the_guest": 45}, "lowest_empty_orbital": {"eV": 5.68, "percent_on_the_guest": 1}}}}, "DD-RSH-CAM": {"moments_and_shares": "Hirshfeld's and Voronoi's, in our DFT code", "nearest_atoms_of_the_replaced_atom_Å": {"O": [2.05, 2.06, 2.13, 2.14, 2.15, 2.26, 2.26]}, "by_charge": {"+1": {"nearest_atoms_Å": {"O": [1.51, 1.53, 1.54, 1.57, 3.01, 3.02], "Hf": [2.96]}, "guest_off_its_site_Å": 0.7, "largest_move_of_a_host_atom_Å": 0.97, "the_cell's_moment_μB": 0, "highest_filled_orbital": {"eV": -0.05, "percent_on_the_guest": 0}, "lowest_empty_orbital": {"eV": 6.73, "percent_on_the_guest": 1}}, "-1": {"nearest_atoms_Å": {"O": [1.61, 1.63, 1.65, 2.78, 2.88, 2.88, 2.88]}, "guest_off_its_site_Å": 0.63, "largest_move_of_a_host_atom_Å": 0.33, "the_cell's_moment_μB": 0, "highest_filled_orbital": {"eV": 2.03, "percent_on_the_guest": 48}, "lowest_empty_orbital": {"eV": 6.76, "percent_on_the_guest": 0}}}}}, "structure": {"host": {"relaxed_in": "r²SCAN", "relaxed_by": "our DFT code", "cell": {"a": 5.133, "b": 5.204, "c": 5.312, "alpha": 89.89, "beta": 80.57, "gamma": 89.85}, "sites": [["Hf", "2i", 0.2229, 0.4587, 0.2084], ["Zr", "2i", 0.2246, 0.0427, 0.7095], ["O", "2i", 0.0505, 0.7554, 0.9784], ["O", "2i", 0.052, 0.7403, 0.4782], ["O", "2i", 0.4289, 0.167, 0.3435], ["O", "2i", 0.4318, 0.3345, 0.8447]], "starting_structure": "an ordered model of a disordered alloy, made by putting other elements into a structure from the Materials Project or the Crystallography Open Database and relaxing it with the learned potential PET-OMat"}, "defect_in_r²SCAN": {"supercell_vectors_Å": [[-6.006, 5.199, -5.218], [-6.042, -5.209, -5.214], [-3.35, 0.023, 10.493]], "the_16_nearest_atoms_from_the_guest_by_charge_Å": {"+1": [["O", -1.01, 0.82, 0.81], ["O", 0.44, -1.31, 0.71], ["O", 1.24, 0.91, -0.22], ["O", -0.06, -0.48, -1.53], ["O", -1.97, 1.69, -1.4], ["O", -2.47, -1.23, -1.12], ["Hf", 1.89, 0.41, -2.28], ["O", -1.96, -1.32, 1.88], ["O", 2.88, -1.15, -1.03], ["O", 1.54, 1.93, 2.29], ["Zr", -0.27, -2.22, 2.69], ["O", 0.62, 1.87, -2.9], ["Zr", 2.27, -2.66, 0.38], ["O", 0.99, -0.69, 3.33], ["Zr", 2.31, 2.66, 0.43], ["Zr", -1.2, -2.17, -2.54]], "-1": [["O", 0.66, -1.27, 0.81], ["O", 1.29, 1.04, -0.09], ["O", 0.29, -0.57, -1.57], ["O", -2.3, -1.07, -1.0], ["O", -1.27, 1.75, 1.75], ["O", -1.79, 1.82, -1.14], ["O", -1.79, -1.01, 1.98], ["Hf", 2.03, 0.58, -2.07], ["O", 3.05, -0.98, -0.83], ["Zr", -1.06, -2.02, -2.44], ["Zr", -0.14, -1.98, 2.8], ["O", 0.76, 2.04, -2.7], ["Zr", 2.4, -2.49, 0.57], ["Zr", -2.73, -2.36, 0.58], ["O", 1.66, 2.12, 2.49], ["O", 1.11, -0.48, 3.49]]}}}, "notes": {"on all the methods": ["Charges from +1 to −1 were calculated, in a supercell of 72 atoms whose images lie 9.5 Å apart. There, at one mean-value k-point, away from Γ, VASP relaxed 46 defect structures with PBEsol, and then, with r²SCAN, the best at each charge that the defect held. A relaxation stops, often at its first step in the second functional, once it is predicted to gain under 4 meV more in the first or 8 meV in the second (16 after its first step), and that gain is counted. One that runs out of steps may have up to 50 meV left. The size correction (after Kumagai and Oba) uses a static permittivity of 16 to 21 by axis. Of the structures in PBEsol, 20 began from random distortions, at charges of +1, 0 and −1, and one of these came to no usable end. Where PBEsol left other forms near the best there, the lowest few were relaxed in r²SCAN too. Last, three in PBEsol began from the best structure of a nearby charge. That stage found no clearly lower state that is counted.", "Only the nearest neighbours are listed, so longer bonds may be left out.", "Every value leaves out spin–orbit coupling, which in r²SCAN hardly changes the host's gap.", "The host was relaxed with its symmetry kept. On a coarser k-mesh that both codes took, VASP's gap with the supercell's PAW files differs from our DFT code's in HSE06 by −0.027 eV (−0.5%), and in DD-RSH-CAM by −0.047 eV (−0.7%). The conduction-band bottom is set by our DFT code's gap, so depths below it from VASP's cells would change by as much against VASP's own.", "DD-RSH-CAM's share of exact exchange comes from the electronic permittivity in r²SCAN, and wasn't made self-consistent. Fitted to the screening in the random-phase approximation on r²SCAN's bands, its inverse range is 1.49 Å⁻¹.", "The search can still miss a lower structure. In 91 settled defects of a random sample, twelve further random starting structures at each charge that they held lowered the least energy at some Fermi level by over 0.1 eV in 11, in r²SCAN's first supercell. The median of those falls was 0.4 eV (17% of the gap), and the largest 1.9 eV. Counting unstable charges too, 27 of 424 states fell by over 0.1 eV. This record's values include no such further random structures.", "To scale any error here, 0.1 eV is 1.9% of this crystal's gap in HSE06. The tests and other runs of ours that the methods' notes cite mostly used earlier builds of the programs."], "on r²SCAN": ["Aligned by the mean electrostatic potential, HSE06's valence-band top lies 0.70 eV below r²SCAN's, and its conduction-band bottom 0.39 eV above r²SCAN's, whose gap is 4.29 eV with the supercell's settings. Unless it is said below, a deep level stays put while those edges move, so its depth changes by that edge's shift.", "With r²SCAN, VASP also relaxed the states that are stable or nearly so in a larger supercell, of 144 atoms whose images lie 12.4 Å apart, and corrected them likewise. That changed their energies by +0.15 eV at +1, +0.04 eV at 0 and +0.06 eV at −1. The results include those changes, while the structures and the relaxation that follows a capture are the first cell's. Any other charge takes the change of the nearest one that was repeated. Counting from the valence-band top, the first cell alone gave (+1/−1) at 3.21 eV. A still larger cell might move the formation energy by up to as much again, either way.", "The level (+1/−1) takes more than one electron at once (negative U), and there the charge 0 lies 0.42 eV higher.", "At a charge of +1, it has 4 O at 1.53 to 1.61 Å, where Hf had 7 O at 2.04 to 2.25 Å (of which 3 O are now 2.94 to 3.02 Å away), and lies 0.7 Å off the site, and one O atom has moved 0.9 Å towards the defect's site. At a charge of −1, it has 3 O at 1.64 to 1.70 Å, where Hf had 7 O at 2.04 to 2.25 Å (of which 4 O are now 2.73 to 2.85 Å away), and lies 0.6 Å off the site.", "Of that relaxation, 0.32 eV is the correction for the cell's size, mostly for the ions' polarisation beyond it. The motion and its forces are only those within the cell. By the forces that set off that motion, the phonons' mean energy is 74 meV, and so the Huang–Rhys factor is 16. That makes the band 0.69 eV wide at half its height in the cold, and 0.73 eV at 300 K. The two states' parabolas cross 0.54 eV up, which is the classical barrier to capture without light. Any error in HSE06's gap passes into these energies. That isn't among the levels above, since the state at a charge of 0 misses being stable by 0.42 eV where it comes nearest. Stiff modes rule the phonons' mean energy, so the Huang–Rhys factor is a lower bound. The hole is taken from its band's edge, though by this method it first traps itself in this crystal, by 0.35 eV, which would lower the zero-phonon line by as much. In our tests of an earlier version of this method in GaN, emission peaks were 0.15 to 0.9 eV too low, or 4 to 26% of its gap.", "O₂ is taken as no richer than at 1000 K and 1 bar, and all else is at 0 K. With the Fermi level less than 0.39 eV above the valence-band top its energy is below zero, so it would form until it had pushed the Fermi level back.", "HSE06 often makes so wide a gap too narrow, by a few tenths of an eV or, in the widest, by over 2 eV, so levels may lie further from one edge or both than is given, and one just inside the true gap may be missed. The edges' error also passes into the formation energies of charged states, and of those with a shallow or localised carrier.", "The chemical potentials rest on energies at 0 K in r²SCAN, by our DFT code, of the elements, the host and any competing phases, each relaxed within its symmetry and searched for lower magnetic states in small cells. Those phases were picked from lists of known and predicted crystals by earlier calculations and learned potentials' estimates, so one may have been missed. Unmeasured cells that seem to be only the host with a little of the guest weren't counted."], "on HSE06": ["Our DFT code then relaxed the perfect cell and three of the defect's structures in HSE06, on the same lattice. The perfect cell's atoms moved by up to 0.02 Å, which gained 0.10 eV, and the defect's structures were given the same moves beforehand. The valence-band top and the gap of 5.45 eV are HSE06's by our DFT code for the crystal's own cell, whose atoms were relaxed likewise, but on a k-mesh and with its symmetry kept. That widened the gap by 0.07 eV.", "At each structure's end our DFT code searched for a lower electronic state, with the net spin free. The atoms were held in that search, so it can miss a state that is lower only once they have moved. For the states that count it found none more than 0.03 eV lower.", "With r²SCAN, VASP also relaxed the states that are stable or nearly so in a larger supercell, of 144 atoms whose images lie 12.4 Å apart, and corrected them likewise. That changed their energies by +0.15 eV at +1, +0.04 eV at 0 and +0.06 eV at −1. HSE06 wasn't run in that cell, and its energies at those charges are given the same changes. Any other charge takes the change of the nearest one that was repeated.", "As the Fermi level rises through the gap, the defect's charge goes from +1 to −1. (+1/−1) lies 3.28 eV above the valence-band top and 2.17 eV below the conduction-band bottom. It takes more than one electron at once (negative U), and there the charge 0 lies 0.58 eV higher.", "Counting from the valence-band top, the study from r²SCAN's energies, in HSE06's gap of 5.38 eV on r²SCAN's structure, has (+1/−1) at 3.16 eV.", "At a charge of +1, it has 4 O at 1.52 to 1.59 Å, where Hf had 7 O at 2.05 to 2.25 Å (of which 3 O are now 2.97 to 3.02 Å away), and lies 0.7 Å off the site, and one O atom has moved 0.9 Å towards the defect's site.", "The defect's own relaxation in HSE06 gained 0.04 eV at +1, 0.01 eV at 0 and 0.03 eV at −1.", "HSE06 often makes so wide a gap too narrow, by a few tenths of an eV or, in the widest, by over 2 eV, so levels may lie further from one edge or both than is given, and one just inside the true gap may be missed."], "on DD-RSH-CAM": ["Our DFT code then relaxed the perfect cell and three of the defect's structures in DD-RSH-CAM, on the same lattice. The perfect cell's atoms moved by up to 0.06 Å, which gained 0.20 eV, and the defect's structures were given the same moves beforehand. The valence-band top and the gap of 6.53 eV are DD-RSH-CAM's by our DFT code for the crystal's own cell, whose atoms were relaxed likewise, but on a k-mesh and with its symmetry kept. That widened the gap by 0.14 eV. DD-RSH-CAM's share of exact exchange falls from 100% at short range to 21% at long range, which is the inverse of the crystal's electronic permittivity, and is half way between at 0.3 Å. Where a band edge is made of d levels whose shell isn't full, DD-RSH-CAM's gap can be far too wide: by 1 to 3 eV in the monoxides from MnO to NiO (Liu et al., 2020, J. Phys.: Condens. Matter 32, 015502). In our tests it is 0.7 eV too wide in TiO₂, whose shell is empty, and in LiCoO₂, whose cobalt has no moment, it is 6.5 eV where HSE06 gives 4.2.", "At each structure's end our DFT code searched for a lower electronic state, with the net spin free. The atoms were held in that search, so it can miss a state that is lower only once they have moved. For the states that count it found none more than 0.03 eV lower.", "With r²SCAN, VASP also relaxed the states that are stable or nearly so in a larger supercell, of 144 atoms whose images lie 12.4 Å apart, and corrected them likewise. That changed their energies by +0.15 eV at +1, +0.04 eV at 0 and +0.06 eV at −1. DD-RSH-CAM wasn't run in that cell, and its energies at those charges are given the same changes. Any other charge takes the change of the nearest one that was repeated.", "As the Fermi level rises through the gap, the defect's charge goes from +1 to −1. (+1/−1) lies 4.05 eV above the valence-band top and 2.48 eV below the conduction-band bottom. It takes more than one electron at once (negative U), and there the charge 0 lies 0.62 eV higher.", "Counting from the valence-band top, the study from r²SCAN's energies, in HSE06's gap of 5.4 eV, has (+1/−1) at 3.16 eV. That puts (+1/−1) 2.21 eV below HSE06's conduction-band bottom.", "At a charge of +1, it has 4 O at 1.51 to 1.57 Å, where Hf had 7 O at 2.05 to 2.26 Å (of which 3 O are now 3.02 Å away), and lies 0.7 Å off the site, and one O atom has moved 1.0 Å towards the defect's site. At a charge of −1, it has 3 O at 1.61 to 1.65 Å, where Hf had 7 O at 2.05 to 2.26 Å (of which 4 O are now 2.78 to 2.88 Å away), and lies 0.6 Å off the site.", "The defect's own relaxation in DD-RSH-CAM gained 0.13 eV at +1, 0.07 eV at 0 and 0.08 eV at −1."]}, "run_times": ["HSE06 single point, with a search for lower states, in our DFT code (72 atoms): 518 s on 8 vCPUs (AMD EPYC).", "HSE06 relaxation, with a search for lower states, in our DFT code, 4 runs (72 atoms): 307 to 1,281 s each on 8 vCPUs (AMD EPYC, Intel Xeon).", "HSE06 band edges of the host in our DFT code (12 atoms): 26 s on 16 vCPUs (AMD EPYC).", "HSE06 relaxation of the host's own cell in our DFT code (12 atoms): 180 s on 8 vCPUs (Intel Xeon).", "HSE06 band edges of the host in our DFT code (12 atoms): 40 s on 8 vCPUs (AMD EPYC).", "DD-RSH-CAM single point, with a search for lower states, in our DFT code (72 atoms): 738 s on 8 vCPUs (AMD EPYC).", "DD-RSH-CAM relaxation, with a search for lower states, in our DFT code, 4 runs (72 atoms): 609 to 2,134 s each on 8 vCPUs (AMD EPYC, Intel Xeon).", "DD-RSH-CAM band edges of the host in our DFT code (12 atoms): 32 s on 16 vCPUs (AMD EPYC).", "DD-RSH-CAM relaxation of the host's own cell in our DFT code (12 atoms): 278 s on 8 vCPUs (Intel Xeon).", "DD-RSH-CAM band edges of the host in our DFT code (12 atoms): 132 s on 8 vCPUs (AMD EPYC).", "HSE06 single point of a reference in our DFT code, 2 runs (2 to 4 atoms): 20 to 61 s each on 8 vCPUs (AMD EPYC).", "r²SCAN single point, with a search for lower states, in our DFT code, 3 runs (72 atoms): 38 to 103 s each on 8 vCPUs (AMD EPYC, Intel Xeon).", "r²SCAN single point of a reference in our DFT code, 2 runs (2 to 4 atoms): 3 to 7 s each on 8 vCPUs (AMD EPYC)."]}